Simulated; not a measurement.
{"formula": "RbPbPO4", "space_group": "P2_1/m", "property": "effective masses", "method": {"name": "r²SCAN without spin–orbit coupling or phonons, as the bare bands' conductivity masses, averaged over each edge's carriers at 300 K", "program": "The DFT code and BoltzTraP2 26.3.1"}, "notes": ["A carrier's mass is the harmonic mean over directions.", "The distance to the next band is the least at one k-point, among the states within 0.1 eV of the edge.", "Spin–orbit coupling on its heavy atoms can change the masses markedly.", "Values are capped at 50 mₑ. A heavier mass is only rough, and the interpolation's noise can make it far too light.", "Coordinates of k are in the reciprocal axes of the conventional cell.", "The remaining notes are on the crystal's structure and ground state.", "The gap in r²SCAN is typically 20 to 30% too narrow, by our tests.", "With spin–orbit coupling a gap in r²SCAN is usually too narrow, so it needn't be nearer the real one than the gap without."], "caution": "Some of these results are doubtful; see the notes after them.", "structure": {"cell": {"a": 6.166, "b": 5.721, "c": 7.797, "beta": 111.84}, "sites": [["Rb", "2e", 0.1927, 0.25, 0.4584], ["Pb", "2e", 0.2898, 0.25, 1.0049], ["P", "2e", 0.7602, 0.25, 0.8023], ["O", "2e", 0.9161, 0.25, 0.0137], ["O", "2e", 0.9202, 0.25, 0.6918], ["O", "4f", 0.3978, 0.5302, 0.2409]], "relaxed_in": "r²SCAN", "starting_structure": "a calculated one from the Alexandria database"}, "values": {"electron_mass_mₑ": 0.85, "electron_masses_by_direction_mₑ": {"along a": 0.51, "along b": 0.64, "normal to the ab plane": "over 50"}, "electron_density_of_states_mass_mₑ": 2.8, "effective_density_of_conduction_states_at_300_K_per_cm3": 1.2e+20, "conduction_bottom_at": "near k = (0.5, 0.36, −0.46)", "distance_to_the_next_conduction_band_eV": 0.1, "hole_mass_mₑ": 3.4, "hole_masses_by_direction_mₑ": {"along b": 2.1, "at 3° from a": 2.6, "at 3° from the normal to the ab plane": 38}, "hole_density_of_states_mass_mₑ": 6.6, "effective_density_of_valence_states_at_300_K_per_cm3": 4.3e+20, "valence_top_at": "near k = (0.5, 0.34, 0.01)", "distance_to_the_next_valence_band_eV": 0.0}, "ground_state": {"method": "r²SCAN", "program": "dft", "energy_above_hull_meV_per_atom": 19, "magnetic_order": "none"}, "notes_on_the_results": {"notes": ["Electrons, whose edge lies at a point near k = (0.5, 0.36, −0.46): 0.51 mₑ along a, 0.64 along b and 52 normal to the ab plane, with a harmonic mean of 0.85. Their density-of-states mass, with all bands and valleys, is 2.77 mₑ. At the edge's own wavevector, the next band lies 0.50 eV higher. Among the states within 0.1 eV of the edge, that vertical distance falls to about 0.10 eV.", "The remaining notes are on the crystal's structure and ground state.", "The crystal lies 19 meV per atom above another structure of this formula, one built by analogy with a form of RbBaPO₄, in space group Pnma."], "on_the_method": {"known_error": "We have no test on bands as narrow as its holes', whose masses depend strongly on the functional, and whose real carriers often hop as small polarons."}}, "run_times": {"this_property": ["r²SCAN single point with band energies, 6 runs (14 atoms, 36 k-points): from 7 s (bands at 70 k-points) to 13 s (bands at 320 k-points) on 16 vCPUs (AMD EPYC), summing to 60 s.", "r²SCAN single point with band energies (14 atoms, 36 k-points, bands at 2 k-points): 7 s on 4 vCPUs (AMD EPYC).", "BoltzTraP2, band interpolation and Boltzmann transport (14 atoms, 6 bands, 664 irreducible k-points): 24 s on 4 vCPUs (Intel Xeon).", "Together these used 18 vCPU-minutes."]}}